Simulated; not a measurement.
{"material": "amorphous Sb₅₆Te₂₉Se₁₅", "family": "selector and phase-change alloys", "design": {"base": "Sb", "second": "Te", "second_percent": 29, "third": "Se", "third_percent": 15, "fourth": null, "fourth_percent": 0}, "nominal_atomic_percent": {"Sb": 56.0, "Se": 15.0, "Te": 29.0}, "method": "One cell of this glass, which learned potentials quenched from the melt and DFT then relaxed. One cell's values scatter about the glass's. The melts were cooled under a load, which was chosen to bring six trial glasses near their measured densities. So fast a quench leaves more disorder than a real glass has, and the composition may really crystallise or unmix. VASP then calculated the cells in r²SCAN+rVV10 at one k-point, without spin. A cell counts as relaxed if no force is over 0.15 eV/Å. A learned potential proposes how the ions follow a strain or a field, and directions in which it slides are pinned. That can leave one cell's modulus a fifth too high. The moduli are Voigt's averages, an upper bound. Neighbours are counted within 0.4 Å of the sum of their covalent radii but not across four-membered rings, and their means are over the atoms. The mean bond length averages each kind of bond's median. The formation energy is from the elements' crystals and molecules, whose runs had their own cutoff and k-meshes, with no correction. The electrons' responses are plain r²SCAN's. The spectrum is of independent electrons on a finer mesh, with the empty bands raised by HSE06's shift. Tauc's line is fitted where α is 100,000 to 400,000 per cm. The index is at 1550 nm, from that spectrum alone. The index leaves out the defects' absorption, below the Tauc gap or under 0.25 eV in r²SCAN. A nearly gapless cell's index can be a fifth from the others'.", "check_against_measurements": {"summary": "Against measurements on chalcogenide films and glasses, this method's mean error, and its root-mean-square error in a change, were: density 3% low and 4% (32 cases, and 1 with no value); Young's modulus 14% low and 20% (32 cases); index 7% high and 11% (18 cases); dielectric constant κ 4% high and 24% (8 cases, and 2 with no value); Tauc gap 22% low and 29% (27 cases). Over amorphous materials of all sorts, they were 1% high and 2% for 50 bond lengths, and 1% high and 13% for 53 coordination numbers. Between like materials the Tauc gap did no better than predicting no change. There were too few cases to judge dielectric constant κ. No formation energy or thermal conductivity was compared.", "properties": {"density": {"bar": "met", "least_change_taken_as_resolved": "10%"}, "Young's modulus": {"bar": "missed, with an error in a change of 20%, against a bar of 13% and 44% for predicting no change", "least_change_taken_as_resolved": "22%"}, "refractive index": {"bar": "missed, with an error in a change of 11%, against a bar of 3.5% and 22% for predicting no change", "least_change_taken_as_resolved": "13%"}, "mean bond length": {"bar": "missed, with an error in a change of 2.7% among films, against a bar of 2% and 22% for predicting no change", "least_change_taken_as_resolved": "4%"}, "mean coordination number": {"bar": "missed, with an error in a change of 13% (15% among films), against a bar of 10% and 69% for predicting no change", "least_change_taken_as_resolved": "17%"}}, "failed": {"Tauc gap, between like materials": "an error in a change of 29%, against a bar of 9% and 24% for predicting no change"}}, "atoms_in_the_cell": {"Sb": 56, "Se": 15, "Te": 29}, "density_g_per_cm3": 5.8, "youngs_modulus_gpa": 24.472, "mean_coordination": 2.64, "mean_bond_length_angstrom": 2.826, "formation_energy_ev_per_atom": -0.004, "bulk_modulus_gpa": 17.114, "shear_modulus_gpa": 9.698, "failures": [], "structure_from_the_learned_potential": {"cubic_cell_side_angstrom": 14.651, "positions_angstrom": {"Sb": [[10.865, 5.652, 11.56], [1.848, 8.456, 1.808], [9.573, 2.915, 13.719], [3.354, 5.972, 8.174], [6.618, 4.599, 0.79], [0.001, 9.654, 7.647], [11.02, 8.931, 8.068], [14.257, 9.448, 3.301], [6.793, 4.502, 10.855], [11.4, 2.676, 8.442], [1.532, 4.105, 9.808], [13.533, 3.734, 4.455], [6.091, 9.834, 13.339], [3.298, 9.833, 3.959], [11.343, 2.62, 2.953], [9.014, 11.497, 5.341], [7.159, 5.471, 6.95], [0.507, 12.939, 0.738], [0.132, 11.081, 11.622], [4.459, 10.016, 9.686], [13.955, 4.314, 0.37], [3.17, 2.248, 5.236], [7.48, 1.175, 8.31], [9.335, 10.025, 12.233], [1.732, 2.324, 12.007], [10.125, 0.99, 5.459], [11.871, 7.961, 0.147], [14.097, 5.909, 10.601], [6.037, 11.95, 11.296], [6.42, 13.721, 2.983], [5.048, 7.074, 3.922], [9.182, 10.953, 1.673], [3.147, 4.528, 13.297], [10.664, 13.518, 10.878], [11.916, 1.294, 13.196], [10.555, 6.867, 4.209], [8.32, 9.373, 7.201], [5.08, 13.658, 0.345], [8.238, 6.175, 12.719], [1.471, 12.175, 7.248], [2.34, 3.731, 1.658], [3.667, 13.377, 12.188], [0.206, 2.615, 7.767], [4.623, 10.938, 0.952], [5.995, 12.759, 6.336], [4.155, 1.248, 10.804], [2.401, 5.971, 3.497], [4.319, 6.044, 11.03], [2.356, 11.944, 10.015], [9.994, 6.391, 8.939], [12.503, 13.021, 3.766], [6.864, 10.875, 3.378], [13.502, 13.316, 7.919], [5.999, 4.343, 4.573], [8.177, 13.606, 13.821], [0.924, 1.858, 3.383]], "Se": [[10.004, 13.849, 3.551], [12.164, 7.892, 5.951], [8.49, 0.305, 11.632], [5.319, 7.362, 7.035], [4.555, 10.771, 7.007], [5.542, 14.098, 8.503], [8.033, 4.657, 2.971], [13.373, 3.373, 12.61], [10.589, 10.146, 3.679], [12.933, 11.455, 9.845], [8.182, 7.633, 5.275], [9.338, 11.406, 10.014], [2.023, 4.619, 5.803], [4.292, 13.654, 4.527], [9.899, 3.153, 10.445]], "Te": [[3.764, 8.508, 12.358], [9.659, 13.993, 7.807], [5.002, 3.617, 8.106], [9.051, 8.319, 0.619], [1.1, 8.209, 9.909], [7.784, 8.065, 10.621], [0.023, 13.753, 12.635], [10.935, 4.642, 0.929], [1.631, 8.264, 5.748], [10.246, 4.354, 5.446], [12.973, 10.455, 0.864], [12.251, 11.471, 6.128], [5.041, 6.913, 1.032], [8.511, 1.149, 0.989], [5.786, 2.594, 12.718], [13.357, 0.536, 5.411], [4.92, 2.537, 1.832], [13.612, 6.145, 2.942], [2.607, 0.167, 1.11], [13.438, 1.255, 9.842], [1.111, 11.873, 3.774], [2.333, 0.809, 7.565], [10.885, 12.513, 13.57], [13.051, 0.985, 1.13], [0.781, 6.353, 13.609], [7.235, 1.466, 5.474], [11.841, 8.611, 12.011], [12.639, 5.271, 8.071], [2.015, 10.665, 14.425]]}}, "structure_relaxed_by_dft": {"cubic_cell_side_angstrom": 14.964, "positions_angstrom": {"Sb": [[10.922, 5.85, 11.754], [2.144, 8.439, 1.957], [9.674, 2.95, 14.165], [3.378, 6.011, 8.321], [6.869, 4.618, 0.985], [14.904, 9.763, 7.913], [11.166, 8.977, 8.163], [14.589, 9.311, 3.079], [7.075, 4.592, 10.976], [11.539, 2.659, 8.834], [1.55, 4.268, 10.203], [13.997, 4.032, 4.269], [6.24, 10.312, 13.371], [3.237, 10.014, 4.144], [11.814, 2.648, 2.925], [9.339, 11.714, 5.405], [7.178, 5.566, 7.117], [0.632, 13.11, 0.546], [0.09, 11.439, 11.863], [4.372, 10.41, 9.807], [0.136, 3.985, 0.028], [3.128, 2.363, 5.736], [7.581, 1.411, 8.186], [9.458, 10.235, 12.308], [1.961, 2.555, 12.437], [10.313, 1.187, 5.286], [11.968, 8.062, 14.885], [14.494, 6.142, 11.058], [6.025, 12.341, 11.271], [6.509, 13.938, 2.975], [5.071, 7.22, 4.021], [9.492, 11.227, 1.729], [3.689, 4.617, 13.576], [10.833, 13.69, 11.027], [12.155, 1.617, 13.456], [10.543, 6.743, 4.514], [8.526, 9.577, 7.238], [5.124, 13.928, 0.273], [8.301, 6.392, 12.908], [1.129, 12.453, 7.518], [2.64, 4.047, 2.063], [3.715, 13.796, 12.341], [0.143, 2.75, 8.22], [4.656, 11.139, 0.735], [6.129, 13.03, 6.478], [4.18, 1.381, 10.937], [2.317, 6.325, 3.882], [4.552, 6.163, 11.261], [2.252, 12.366, 10.208], [10.23, 6.39, 9.034], [12.828, 13.402, 4.025], [7.136, 11.133, 3.389], [13.489, 13.592, 8.213], [5.958, 4.517, 4.734], [8.506, 13.762, 14.104], [1.1, 2.078, 3.548]], "Se": [[10.325, 14.104, 3.571], [12.238, 8.02, 5.987], [8.717, 0.128, 11.904], [5.373, 7.454, 7.266], [4.515, 11.163, 7.224], [5.727, 14.579, 8.536], [8.104, 4.657, 3.273], [13.243, 3.981, 13.117], [10.819, 10.283, 3.739], [13.127, 11.644, 10.098], [8.278, 7.744, 5.394], [9.492, 11.617, 10.071], [1.871, 4.511, 6.402], [4.45, 13.798, 4.596], [10.136, 3.222, 10.933]], "Te": [[4.049, 8.596, 12.685], [9.985, 14.82, 8.051], [5.103, 3.735, 8.396], [9.222, 8.658, 0.484], [1.125, 8.507, 10.222], [7.894, 8.288, 10.787], [14.938, 14.129, 12.851], [10.854, 4.618, 1.15], [1.984, 8.513, 6.349], [10.443, 4.362, 6.005], [13.235, 10.421, 0.829], [12.522, 11.66, 6.281], [5.364, 6.988, 1.163], [8.659, 0.994, 0.957], [6.151, 2.543, 12.724], [13.512, 0.655, 5.647], [5.053, 2.584, 1.839], [14.159, 5.817, 2.082], [2.661, 0.017, 1.173], [13.603, 1.298, 10.221], [0.973, 11.768, 3.652], [2.176, 0.807, 8.008], [11.17, 12.757, 13.739], [13.301, 1.071, 1.035], [1.316, 6.323, 13.781], [7.364, 1.409, 5.371], [11.99, 8.815, 12.137], [12.961, 5.408, 8.595], [2.131, 10.997, 14.372]]}}, "run_times": ["melt and quench on a learned NEP in LAMMPS, and an anneal on PET-MAD-S 1.6, 6 runs (100 atoms): 879 to 1,200 s each on 4 vCPUs (AMD EPYC, Intel Xeon).", "r²SCAN+rVV10 relaxation in VASP, 6 runs (100 atoms): 862 to 3,710 s each on 16 vCPUs (AMD EPYC, Intel Xeon).", "r²SCAN response to a field in VASP, with no result, 3 runs: 87 to 20,751 s each on 16 vCPUs (AMD EPYC).", "r²SCAN+rVV10 elastic constants in VASP, 6 runs (100 atoms): 989 to 1,546 s each on 16 vCPUs (AMD EPYC, Intel Xeon).", "HSE06 levels in VASP, 4 runs (100 atoms): 238 to 280 s each on 16 vCPUs (AMD EPYC).", "r²SCAN optical spectrum in VASP, 4 runs (100 atoms): 568 to 1,095 s each on 16 vCPUs (AMD EPYC).", "r²SCAN response to a field in VASP (100 atoms): 17,974 s on 16 vCPUs (AMD EPYC)."]}